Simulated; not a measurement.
{"material": "amorphous In₂O₃", "defect": "V in place of In", "method": "These results are calculated by density functional theory, in the hybrid HSE06 unless a key names another functional. The film is modelled by 6 periodic cells, with no surface, which were chosen from 8 for a low energy and a wide gap. First the learned potential PET-MAD-S 1.6 quenched them from the melt at about 60 K/ps, with springs to keep hot anions from pairing. r²SCAN then aged each by keeping whichever of over 100 local disturbances lowered it, and r²SCAN+rVV10 relaxed it to zero stress. Plain r²SCAN then relaxed its atoms once more. Each site is a random In atom of a cell. The film only relaxes about the defect, and isn't melted or annealed with it, so an impurity that was there during growth may be bonded otherwise. Our plane-wave PAW DFT code relaxed each charge at fixed volume and spin, first in r²SCAN (500 eV) from distorted starts and from the neighbouring charges' structures, and then in HSE06 (450 eV) from the best of those, at the k-point (¼, ¼, ¼), with Γ too for the band edges. Spin–orbit coupling and zero-point motion are left out. Charged cells have Kumagai and Oba's correction, and vertical levels that of Gake et al., both in our own code, with the film's dielectric constants from perturbation theory in r²SCAN, at Γ in one to three of its cells.", "known_error": "In our tests, mostly on vacancies, H and main-group guests in oxides and nitrides, a site's thermodynamic level in HSE06 moved by 0.05 eV in VASP at the same structures (root mean square), by 0.2 in a cell four times as large, and by 0.2 with 60% more starts, which moved a mean of six sites by 0.1. Most hardly moved, and a few by 1 eV or more. Those starts moved HSE06's vertical levels by 0.4 eV, and formation energies in both HSE06 and r²SCAN by 0.2, apart from two sites in Si₃N₄. Where we compared them, HSE06's gaps of such cells lay from about 1.5 eV under measured ones (SiO₂ and AlN) to about 1 over (Nb₂O₅), so whether a level near an edge is in a real film's gap isn't settled.", "check_against_measurements": "In HSE06, eleven vertical levels in amorphous oxides were 0.9 eV from measured absorption, photoemission and detrapping energies (root mean square), which misses our bar of 0.6, though an absorption also has the attraction that these leave out. The error in a change was 1.2 eV, against 2.1 for predicting none. HSE06's thermodynamic levels in two silicate glasses failed against redox potentials in melts: under 80% of pairs were in order, and changes were worse than predicting none. A melt compensates each charge and these cells don't, and the errors follow the defect's charge, by about 1 eV for each unit.", "definitions": "A level is the Fermi level at which two relaxed charges are equal in energy, whatever barrier lies between them. A vertical level keeps the atoms of its first charge, and has no attraction between electron and hole. Each method's edges are its own highest filled and lowest empty levels of the same cell with nothing added. They can be tail states, and they and the film's own traps can lie on the miscoordinated atoms that a fast quench leaves. U is the level at which a charge gains an electron less that at which it loses one. It is given only at sites where every carrier is on or beside the defect, and the spin on the V changes in both steps with no bond between anions made or broken, so its mean needn't be the difference of the mean levels. A carrier counts as spread if under about half of it lies in a sphere of 15 atoms' volume. So small a cell can't hold a shallow, hydrogen-like state. A state with no unpaired electron is spin-restricted. Each method has its own state of each charge, which is the lowest that it found, except that one with a spread carrier has to be 0.7 eV lower to count, and one with a carrier trapped elsewhere 0.5 eV. Charges that weren't tried can be lower, as the film itself can trap further carriers. A bond is any contact within 0.45 Å of the covalent radii's sum that no third atom bridges at over 80°. Formation energies have the Fermi level at the method's own valence edge, and exchange atoms with bcc V and tetragonal In. They leave out what the glass itself gained, where undoing the defect shows a gain. If the V held all the change, its formal valence would be the charge plus 3. An atom's spin or share is that in its Voronoi cell.", "charges_tried": ["+2", "+1", "0", "−1"], "site": "6 of 6", "place_angstrom": [7.15, 8.45, 10.65], "bonds_of_the_In_that_was_there_in_r2scan": "O at 2.10, O at 2.10, O at 2.21, O at 2.22, O at 2.26, O at 2.46 Å", "the_host_cells_atoms_by_number_of_bonds_in_r2scan": {"In": {"4": 2, "5": 14, "6": 26}, "O": {"3": 18, "4": 45}}, "structure_before_relaxing_made_from_the_r2scan_host": {"lattice_angstrom": [[11.259, -0.035, -0.654], [-0.027, 11.028, 0.091], [-0.638, 0.089, 11.024]], "positions_angstrom": {"In1": [0.72, 10.88, 9.2], "In2": [4.49, 6.58, 10.65], "In3": [0.12, 1.04, 3.7], "In4": [6.17, 4.48, 4.5], "In5": [6.63, -0.08, 4.91], "In6": [7.61, 6.42, 7.94], "In7": [10.41, 7.83, 2.29], "In8": [1.18, 4.99, 9.66], "In9": [8.27, 10.17, 2.39], "In10": [10.81, 8.02, 9.07], "In11": [3.63, 9.6, 10.62], "In12": [7.71, 7.74, 4.87], "In13": [8.23, 2.53, 2.06], "In14": [1.79, 7.67, 4.61], "In15": [1.99, 6.27, 1.59], "In16": [2.97, 4.67, 5.1], "In17": [6.49, 0.82, 10.46], "In18": [0.87, 2.53, 6.79], "In19": [9.32, 2.75, 8.66], "In20": [5.06, 8.12, 2.64], "In21": [4.71, 7.29, 5.83], "In22": [-0.7, 5.95, 6.53], "In23": [1.87, 10.05, 2.02], "In24": [1.62, 2.41, 0.79], "In25": [3.01, 10.61, 6.04], "In26": [4.08, 4.63, 8.11], "In27": [4.63, 3.55, 1.15], "In28": [5.5, 9.62, 8.06], "In29": [9.04, 2.07, 5.19], "In30": [2.17, 7.76, 7.84], "In31": [10.31, 10.77, -0.1], "In32": [6.56, 4.09, 10.12], "In33": [7.63, 5.96, 1.83], "In34": [10.71, 9.65, 5.24], "In35": [3.25, 1.99, 3.69], "In36": [8.71, 10.1, 7.73], "In37": [10.16, 5.12, -0.29], "In38": [6.27, 1.98, 7.12], "In39": [0.11, 4.35, 3.65], "In40": [3.28, 1.84, 8.97], "In41": [5.28, 0.47, 1.94], "O42": [10.8, 5.76, 1.65], "O43": [1.98, 3.65, 8.28], "O44": [2.46, 2.71, 5.44], "O45": [6.4, 7.57, 1.16], "O46": [0.03, 9.66, 11.04], "O47": [4.36, 3.42, 9.99], "O48": [8.71, 8.06, 8.79], "O49": [2.01, 0.73, 7.52], "O50": [0.33, 6.61, 8.25], "O51": [1.97, 5.71, 3.6], "O52": [1.72, 1.25, 10.27], "O53": [8.78, 3.69, 0.42], "O54": [10.75, 9.52, 7.48], "O55": [9.86, 0.67, 8.89], "O56": [3.73, 7.26, 1.06], "O57": [8.85, 0.79, 0.81], "O58": [7.88, 0.71, 6.55], "O59": [6.47, 7.98, 6.83], "O60": [3.58, 1.78, 1.6], "O61": [7.17, 2.28, 9.05], "O62": [5.83, 5.66, 8.89], "O63": [2.01, 9.12, 9.42], "O64": [6.0, 6.63, 4.13], "O65": [10.35, 10.03, 3.13], "O66": [0.6, 0.63, 1.64], "O67": [1.29, 2.82, 2.88], "O68": [7.2, 10.22, 9.25], "O69": [0.07, 6.41, 10.91], "O70": [4.99, 0.82, 3.92], "O71": [8.54, 7.45, 2.99], "O72": [7.96, 0.91, 3.56], "O73": [4.39, 3.87, 3.46], "O74": [1.46, 9.16, 6.14], "O75": [-1.11, 3.02, 7.43], "O76": [10.92, 0.86, 5.14], "O77": [4.58, 0.19, 9.49], "O78": [11.7, 4.45, 5.03], "O79": [3.84, 8.84, 7.1], "O80": [8.66, 9.43, 5.66], "O81": [3.89, 9.91, 1.58], "O82": [-0.4, 3.61, 10.58], "O83": [6.63, 9.36, 3.66], "O84": [3.76, 8.4, 4.26], "O85": [5.19, 0.07, 6.49], "O86": [10.0, 2.68, 3.29], "O87": [10.95, 7.44, 4.43], "O88": [6.58, 10.27, 0.96], "O89": [7.65, 4.31, 3.07], "O90": [8.5, 6.41, -0.04], "O91": [9.36, 9.09, 0.81], "O92": [2.63, 6.5, 6.2], "O93": [7.21, 3.11, 5.65], "O94": [1.22, 8.18, 2.58], "O95": [2.67, 4.4, 0.62], "O96": [8.54, 6.17, 6.06], "O97": [4.43, 2.69, 7.41], "O98": [2.13, 0.1, 3.97], "O99": [5.13, 8.39, 9.74], "O100": [6.36, 2.08, 1.05], "O101": [3.0, 6.17, 9.16], "O102": [8.54, 4.75, 8.85], "O103": [4.83, 5.14, 6.11], "O104": [6.05, 4.98, 0.72], "V105": [7.15, 8.45, 10.65]}}, "gap_in_hse06_ev": 1.91, "gap_in_r2scan_ev": 0.88, "levels": [{"charges": "+2/+1", "above_valence_edge_in_hse06_ev": 1.49, "below_conduction_edge_in_hse06_ev": 0.43, "above_valence_edge_in_r2scan_ev": 1.15}, {"charges": "+1/0", "above_valence_edge_in_hse06_ev": 2.34, "below_conduction_edge_in_hse06_ev": -0.43, "notes_on_hse06": ["Here it lies above the conduction edge, so charge 0 is at best metastable."]}, {"charges": "0/−1", "above_valence_edge_in_hse06_ev": null, "below_conduction_edge_in_hse06_ev": null, "notes_on_hse06": ["Here there is no value, as a carrier is spread over the cell at charge −1."]}], "vertical_levels": [{"from_charge": "+1", "to_charge": "+2", "above_valence_edge_in_hse06_ev": 0.28, "below_conduction_edge_in_hse06_ev": 1.63}, {"from_charge": "0", "to_charge": "+1", "above_valence_edge_in_hse06_ev": 1.1, "below_conduction_edge_in_hse06_ev": 0.81}], "u_by_charge_in_hse06_ev": {"+1": 0.86}, "states_in_hse06": [{"charge": "+2", "unpaired_electrons": 0, "lowest_of_the_charges_tried_at_fermi_levels": "below 1.49 eV", "formation_energy_in_r2scan_ev": -4.71, "correction_included_in_hse06_ev": 0.34, "bonds_of_the_added_V": "O at 1.61, O at 1.71, O at 1.84, O at 2.01, O at 2.16, O at 2.37 Å", "unpaired_electrons_tried_in_either_method": [0], "starts": {"HSE06": 1, "r²SCAN": 7}, "largest_force_ev_per_angstrom": 0.029, "relaxed_positions_of_atoms_that_moved_over_0.15_angstrom": {"In2": [4.49, 6.53, 10.47], "In15": [2.14, 6.34, 1.53], "In33": [7.75, 5.73, 1.89], "O42": [10.54, 5.78, 1.61], "O45": [6.71, 7.72, 1.27], "O48": [8.97, 7.99, 8.45], "O53": [8.58, 4.12, 0.59], "O56": [3.94, 7.28, 1.05], "O68": [7.2, 9.98, 9.44], "O71": [8.59, 7.19, 3.03], "O89": [7.5, 4.15, 3.13], "O90": [8.17, 7.01, -0.59], "O91": [9.08, 9.04, 0.77], "O99": [5.17, 8.44, 9.97], "O104": [6.06, 5.14, 0.74], "V105": [6.92, 8.49, 10.97]}}, {"charge": "+1", "unpaired_electrons": 1, "carriers": "on or beside the defect", "lowest_of_the_charges_tried_at_fermi_levels": "above 1.49 eV", "formation_energy_in_r2scan_ev": -3.57, "correction_included_in_hse06_ev": 0.06, "bonds_of_the_added_V": "O at 1.65, O at 1.91, O at 1.97, O at 2.02, O at 2.16, O at 2.35 Å", "atoms_with_most_spin": [{"atom": "V105", "spin": 0.99}], "unpaired_electrons_tried_in_either_method": [1], "starts": {"HSE06": 1, "r²SCAN": 8}, "largest_force_ev_per_angstrom": 0.037, "relaxed_positions_of_atoms_that_moved_over_0.15_angstrom": {"In33": [7.62, 5.81, 1.86], "O48": [8.94, 8.02, 8.49], "O53": [8.57, 4.15, 0.62], "O68": [7.23, 10.03, 9.41], "O71": [8.63, 7.13, 3.05], "O89": [7.48, 4.2, 3.12], "O90": [8.28, 6.94, -0.42], "O91": [9.16, 9.07, 0.85], "O99": [5.17, 8.45, 9.93], "V105": [6.94, 8.49, 10.9]}}, {"charge": "0", "unpaired_electrons": 2, "carriers": "on or beside the defect", "bonds_of_the_added_V": "O at 1.95, O at 1.96, O at 2.00, O at 2.11, O at 2.24, O at 2.26 Å", "atoms_with_most_spin": [{"atom": "V105", "spin": 1.85}], "other_minima": [{"uncorrected_energy_over_this_in_hse06_ev": 0.28, "unpaired_electrons": 2, "carriers": "some away from the defect"}, {"uncorrected_energy_over_this_in_hse06_ev": 1.14, "unpaired_electrons": 0, "carriers": "some spread over the cell"}, {"uncorrected_energy_over_this_in_hse06_ev": 1.22, "unpaired_electrons": 0}], "unpaired_electrons_tried_in_either_method": [0, 2], "starts": {"HSE06": 4, "r²SCAN": 12}, "largest_force_ev_per_angstrom": 0.019, "relaxed_positions_of_atoms_that_moved_over_0.15_angstrom": {"In33": [7.69, 5.85, 1.74], "O48": [8.87, 8.05, 8.62], "O53": [8.64, 3.96, 0.54], "O71": [8.61, 7.19, 3.04], "O90": [8.46, 6.69, -0.11], "V105": [6.96, 8.54, 10.95]}}, {"charge": "−1", "unpaired_electrons": 1, "carriers": "some spread over the cell", "bonds_of_the_added_V": "O at 1.95, O at 1.96, O at 2.00, O at 2.11, O at 2.23, O at 2.25 Å", "atoms_with_most_spin": [{"atom": "V105", "spin": 1.85}], "other_minima": [{"uncorrected_energy_over_this_in_hse06_ev": 0.01, "unpaired_electrons": 3}, {"uncorrected_energy_over_this_in_hse06_ev": 0.27, "unpaired_electrons": 1}], "unpaired_electrons_tried_in_either_method": [1, 3], "starts": {"HSE06": 4, "r²SCAN": 13}, "largest_force_ev_per_angstrom": 0.018, "relaxed_positions_of_atoms_that_moved_over_0.15_angstrom": {"In33": [7.69, 5.85, 1.74], "O48": [8.87, 8.05, 8.62], "O53": [8.64, 3.97, 0.54], "O68": [7.22, 10.11, 9.35], "O71": [8.6, 7.19, 3.04], "O90": [8.45, 6.7, -0.11], "V105": [6.96, 8.54, 10.95]}}]}